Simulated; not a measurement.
{"material": "amorphous Ge₂₄Si₁₆Sb₁₅Te₄₅", "nominal_atomic_percent": {"Ge": 24.0, "Sb": 15.0, "Si": 16.0, "Te": 45.0}, "how_its_cells_were_made": "A learned potential (a NEP) cooled 6 melts of about 100 atoms (starting temperature 1200 K) at 0.7 K/ps, under 0.3 GPa, and another, PET-MAD, annealed them. VASP, in r²SCAN+rVV10 without spin, then relaxed each glass's atoms and volume at 0 K. The melts were cooled under a load, which was chosen to bring six trial glasses near their measured densities. So fast a quench leaves more disorder than a real glass has, and the composition may really crystallise or unmix.", "cell": "Number 3 of 6. One cell's values scatter about the glass's.", "atoms_in_the_cell": {"Ge": 24, "Sb": 14, "Si": 16, "Te": 44}, "structure": {"method": "A learned potential's quench, last relaxed in r²SCAN+rVV10 by our DFT code.", "cubic_cell_side_angstrom": 14.626, "positions_angstrom": {"Ge": [[14.24, 7.57, 0.45], [13.16, 12.01, 5.26], [5.63, 7.98, 13.55], [14.04, 14.02, 8.61], [13.27, 4.35, 1.46], [11.64, 6.48, 4.16], [7.8, 3.07, 6.65], [10.47, 10.96, 8.28], [13.37, 14.13, 4.0], [6.52, 7.53, 2.93], [2.86, 2.86, 2.54], [4.91, 6.1, 6.59], [0.17, 12.29, 7.03], [10.77, 5.44, 7.6], [5.7, 14.2, 0.81], [2.45, 0.99, 4.02], [4.7, 7.81, 1.29], [10.94, 7.67, 2.11], [8.58, 8.26, 1.61], [12.61, 10.13, 9.37], [6.52, 1.35, 3.46], [3.07, 7.4, 10.04], [1.0, 0.92, 13.6], [1.5, 11.76, 1.91]], "Sb": [[1.02, 3.28, 0.58], [2.89, 5.21, 14.29], [7.55, 5.3, 9.8], [8.55, 12.35, 9.57], [6.72, 12.33, 7.34], [13.99, 5.17, 3.89], [10.67, 11.95, 2.33], [8.13, 10.96, 1.46], [8.26, 7.32, 13.74], [11.96, 6.29, 0.07], [14.3, 6.67, 8.1], [4.41, 10.36, 13.16], [7.57, 4.13, 12.5], [7.49, 9.73, 10.18]], "Si": [[14.06, 13.52, 10.95], [10.96, 12.08, 6.23], [2.82, 6.45, 1.94], [8.71, 11.56, 13.62], [0.99, 6.71, 13.32], [10.56, 14.38, 6.4], [13.33, 9.84, 4.24], [0.66, 7.13, 2.58], [3.45, 4.95, 3.62], [10.03, 2.89, 14.53], [8.9, 0.86, 14.09], [12.11, 9.78, 2.23], [2.91, 13.48, 3.01], [3.32, 14.55, 7.46], [2.86, 0.45, 10.62], [6.47, 8.13, 6.94]], "Te": [[5.45, 13.35, 3.45], [9.43, 3.34, 8.74], [12.19, 8.31, 5.98], [9.29, 11.1, 4.65], [13.14, 4.16, 7.73], [4.26, 1.6, 5.83], [5.14, 9.86, 8.37], [5.8, 9.3, 4.74], [5.55, 3.99, 8.28], [4.98, 14.24, 9.34], [1.82, 12.92, 11.47], [2.95, 13.64, 0.37], [10.34, 13.54, 13.22], [4.36, 10.41, 1.34], [0.43, 10.13, 8.41], [11.67, 0.51, 8.57], [6.01, 5.15, 4.2], [2.35, 5.33, 5.84], [11.18, 0.91, 4.26], [1.37, 1.24, 8.63], [12.77, 11.46, 11.63], [14.24, 4.99, 12.01], [8.07, 0.25, 6.42], [14.15, 13.75, 1.61], [13.66, 10.07, 0.26], [7.01, 1.3, 12.47], [12.14, 2.05, 0.99], [9.77, 9.5, 12.52], [1.64, 8.67, 11.92], [0.16, 1.38, 5.14], [1.13, 9.17, 4.03], [8.41, 0.09, 1.82], [10.37, 3.89, 12.23], [1.47, 5.15, 9.95], [2.63, 12.47, 6.16], [5.0, 6.32, 11.59], [3.03, 2.24, 12.31], [13.28, 1.02, 11.95], [9.81, 4.91, 5.08], [8.69, 4.33, 1.38], [6.5, 12.2, 12.52], [12.45, 7.62, 10.06], [5.13, 2.35, 1.25], [9.07, 8.71, 7.96]]}}, "density": {"method": "The volume that VASP's r²SCAN+rVV10 gave after the learned potential's quench.", "known_error": "It was about 4% under the measured density in 32 chalcogenide glasses and films.", "g_per_cm3": 5.05}, "thermal_conductivity": {"method": "Calculated by the harmonic theory of Allen and Feldman, in r²SCAN+rVV10 without spin, by our plane-wave PAW DFT code. That relaxed the cell's atoms again at its volume, to 0.003 eV/Å, and found its force constants by perturbation theory, at 300 eV and Γ. They were interpolated to 4×4×4 wavevectors. The long-ranged forces of the Born charges are left out in this cell, where the filled and empty levels at that k-point, which may be a defect's, lie within 0.5 eV, and the levels there are smeared by 0.05 eV. A mode's diffusivity sums its couplings to the others by the heat flux, and we gave that sum's delta function a Gaussian's standard deviation of 0.36 meV, which is four spacings of the lower half of the modes. The modes have Bose–Einstein statistics, and the structure is frozen at every temperature. Anharmonicity, the long free paths of sound waves, any electrons' heat and a film's interfaces are left out.", "known_error": "It usually reads low, and it failed its check on changes. For about 35 chalcogenide glasses and films at room temperature, it gave a median of about 0.75 of the measured value, and 0.6 to 1.15 for eight in ten. Most bulk selenides read about 0.7, as did Ge₂Sb₂Te₅, the best-measured film, while one laboratory's films and two Te-rich glasses mostly read high. It followed the changes among bulk Ge–Ga–Se glasses, but among like tellurides it did worse than assuming none. Other temperatures are unchecked, and many such glasses soften or crystallise below 600 K.", "at_300_k_w_per_m_k": 0.133, "along_x_y_and_z_at_300_k_w_per_m_k": [0.136, 0.122, 0.142], "by_temperature_w_per_m_k": {"100 K": 0.124, "150 K": 0.13, "200 K": 0.132, "250 K": 0.133, "300 K": 0.133, "400 K": 0.134, "500 K": 0.134, "600 K": 0.134}}, "run_times": ["r²SCAN+rVV10 relaxation, perturbation theory and Allen–Feldman sums in our DFT code (98 atoms): 890 s on 16 vCPUs (AMD EPYC)."]}